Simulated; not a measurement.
{"formula": "Ge4As2Te7", "space_group": "R-3m", "property": "a calculation that gave no result", "of": {"calculation": "the electrons' response", "settings": {"functional": "hse06"}}, "method": {"name": "the electrons' response in HSE06, for the crystal as relaxed in r²SCAN+rVV10", "program": "dft"}, "notes": ["The remaining notes are on the crystal's structure and ground state.", "With spin–orbit coupling a gap in r²SCAN+rVV10 is usually too narrow, so it needn't be nearer the real one than the gap without."], "caution": "The crystal's structure or ground state is in some doubt; see the notes after the results.", "structure": {"cell": {"a": 4.141, "c": 71.065}, "sites": [["Ge", "6c", 0, 0, 0.0737], ["Ge", "6c", 0, 0, 0.3088], ["As", "6c", 0, 0, 0.4569], ["Te", "3a", 0, 0, 0], ["Te", "6c", 0, 0, 0.145], ["Te", "6c", 0, 0, 0.2358], ["Te", "6c", 0, 0, 0.3822]], "relaxed_in": "r²SCAN+rVV10", "starting_structure": "a calculated one from the Materials Project"}, "ground_state": {"method": "r²SCAN+rVV10", "program": "dft", "energy_above_hull_meV_per_atom": 38, "magnetic_order": "none"}, "notes_on_the_results": {"notes": ["It was stopped before it finished.", "The remaining notes are on the crystal's structure and ground state.", "In r²SCAN+rVV10, a gap as narrow as this crystal's is often half the real one, or less."]}, "run_times": {"this_calculation": ["HSE06 single point (13 atoms, 49 k-points): 64 s on 16 vCPUs (AMD EPYC).", "HSE06 DFPT permittivity and Born charges with their ground state, unfinished (13 atoms, 49 k-points): 5.0 h on 16 vCPUs (AMD EPYC).", "Together these used 80 vCPU-hours."]}}